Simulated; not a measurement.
{"formula": "Sr6Sn2Si", "space_group": "P-62m", "property": "relaxed structure and formation energy", "method": {"name": "r²SCAN", "program": "dft", "known_error": "On alloys and other crystals with few anions or none in our tests, it missed measured formation enthalpies by 0.05 eV per atom and volumes by 1.5% on average. Its competing phases and elements may have used any of our builds. Put on one zero, their energies agreed within 0.13 meV per atom in nine of ten, but about one magnetic run in fifty ended in another state."}, "notes": ["A learned potential took the relaxation's first steps, and DFT finished it. No distortion of lower symmetry was looked for, except any that an order of spins or orbitals brings, so the crystal may be unstable against one.", "The values with spin–orbit coupling rest on a further run, with no atom moved. All the others leave it out.", "The hull is built from a list of measured and predicted phases of these elements, in the same method. Most of those were relaxed by a learned potential and then loosely by DFT, which in a few left the potential's cell as it was.", "A label such as Sr1 counts that element's sites, in the structure's order.", "The formation energy is relative to fcc Sr (ferromagnetic in r²SCAN, unlike the real metal; the moments lower that metal by about 8 meV per Sr atom), grey Sn and diamond Si.", "Our list of phases has no other structure of this formula, so none was compared.", "r²SCAN puts grey tin, the reference for Sn, about 0.1 eV per atom too far below white tin, the metal (against the real difference in Mehl et al., arXiv:2010.07168). So a metal's formation energy can be about 0.1 eV too high for each Sn atom, as our fit to measured intermetallics also finds, with a wide scatter. That changes its energy above the hull only where elemental Sn is a competing phase."], "caution": "Some of these results are doubtful; see the notes after them.", "values": {"formation_energy_eV_per_atom": -0.618, "energy_above_hull_meV_per_atom": 38, "cohesive_energy_eV_per_atom": 3.06, "band_gap_eV": 0.0, "states_at_fermi_level_per_eV_per_atom": 0.016, "unenhanced_sommerfeld_coefficient_mJ_per_K2_per_mol_of_atoms": 0.04, "density_g_per_cm3": 3.97, "volume_Å3_per_atom": 36.79, "magnetic_order": "none", "formation_energy_with_spin_orbit_eV_per_atom": -0.619, "band_gap_with_spin_orbit_eV": 0.0, "states_at_fermi_level_with_spin_orbit_per_eV_per_atom": 0.016, "dimensions_of_bonding": 3, "is_polar": false, "nearest_neighbours_Å": {"Sr–Si": 3.32, "Sr–Sn": 3.34}, "neighbours": {"Sr1": "2 Si at 3.32 Å, 2 Sn at 3.34 Å and 8 Sr (2 at 3.76, 2 at 3.87 and 4 at 4.02 Å)", "Sr2": "1 Si at 3.61 Å, 4 Sn at 3.63 Å and 6 Sr (2 at 3.87 and 4 at 4.02 Å)", "Sn": "9 Sr (3 at 3.34 and 6 at 3.63 Å) [tricapped trigonal prism]", "Si": "9 Sr (6 at 3.32 and 3 at 3.61 Å) [tricapped trigonal prism]"}, "lowest_mixture_of_other_formulas": [{"formula": "Sr2Sn", "space_group": "Pnma", "share_of_atoms": 0.667, "formation_energy_eV_per_atom": -0.753, "structure_is_from": "the Materials Project"}, {"formula": "Sr2Si", "space_group": "Pnma", "share_of_atoms": 0.333, "formation_energy_eV_per_atom": -0.463, "structure_is_from": "the Materials Project"}], "energy_above_that_mixture_meV_per_atom": 38}, "structure": {"cell": {"a": 8.736, "c": 5.01}, "sites": [["Sr", "3f", 0.2487, 0, 0], ["Sr", "3g", 0.5869, 0, 0.5], ["Sn", "2c", "1/3", "2/3", 0], ["Si", "1b", 0, 0, 0.5]], "relaxed_in": "r²SCAN", "before_relaxation": {"source": "a calculated one from the Alexandria database", "space_group": "P-62m", "cell": {"a": 8.77, "c": 4.994}, "sites": [["Sr", "3f", 0.2477, 0, 0], ["Sr", "3g", 0.5871, 0, 0.5], ["Sn", "2c", "1/3", "2/3", 0], ["Si", "1b", 0, 0, 0.5]]}}, "notes_on_the_results": {"notes": ["The states at the Fermi level are averaged over about 0.1 eV. The mesh of k-points doesn't resolve so few, so they and the Sommerfeld coefficient are only rough.", "No moments survive from a start with parallel spins.", "Any gap is under 0.05 eV, as the valence and conduction bands touch or nearly do. They are at most 0.01 eV apart.", "With spin–orbit coupling any gap is at most 0.03 eV.", "Its bands, in r²SCAN, touch or overlap only slightly, and that functional can close a real gap."]}, "run_times": {"relaxation_and_ground_state": ["The learned potential PET-MAD, first guess at the structure, which DFT may not use (9 atoms): 12 s on 4 vCPUs (AMD EPYC).", "r²SCAN single point, 3 runs (9 atoms): from 10 s (112 k-points, light settings) to 20 s (112 k-points, spin-polarised, light settings) on 4 vCPUs (AMD EPYC), summing to 49 s.", "r²SCAN relaxation (9 atoms, 96 k-points, 6 steps): 29 s on 4 vCPUs (AMD EPYC).", "r²SCAN relaxation, 2 runs (9 atoms): 9 s (360 k-points, 2 steps) and 11 s (200 k-points, 4 steps) on 16 vCPUs (AMD EPYC).", "r²SCAN single point with band energies, 2 runs (9 atoms, 200 k-points): 17 s (bands at 211 k-points) and 18 s (bands at 89 k-points) on 16 vCPUs (AMD EPYC).", "r²SCAN single point with band energies, 2 runs (9 atoms, 200 k-points): 13 s (bands at 14 k-points) and 26 s (bands at 27 k-points) on 4 vCPUs (AMD EPYC).", "r²SCAN single point with density of states (9 atoms, 96 k-points, 768-point k-mesh for the density of states): 33 s on 4 vCPUs (AMD EPYC).", "r²SCAN+SOC single point with density of states (9 atoms, 96 k-points, 768-point k-mesh for the density of states): 67 s on 16 vCPUs (AMD EPYC).", "r²SCAN+SOC single point with band energies (9 atoms, 96 k-points, bands at 10 k-points): 14 s on 16 vCPUs (AMD EPYC).", "Together these used 47 vCPU-minutes."]}}